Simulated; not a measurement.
{"formula": "Sr3PdGa2", "space_group": "Pnma", "property": "orbital make-up of the electronic states", "method": {"name": "r²SCAN, with Löwdin's projections of the states", "program": "our DFT code", "known_error": "In our tests on 61 crystals, our DFT code and VASP agreed within 0.05 eV on a centre and 1 point on a share nine times in ten, but another choice of orbitals often changes a share by 10 to 60% of itself, and typically moves a centre by 0.1 eV, or by 0.3 for an early metal's d and 0.7 for a metal's p."}, "notes": ["Our DFT code projects the states on free atoms' orbitals, made orthogonal by Löwdin's method, and our own script averages over energy, so counts and shares are approximate.", "A shell's centre is the mean energy of the middle 80% of its filled states, over all its element's atoms, and its marks are the means around their 10% and 90% points. Its count includes its share of the bonds, so a formally empty shell has one too.", "Energies are from the Fermi level, and states are counted down to −12 eV, or −17 for Ga 4s and Ga 4p. A shell may have gaps between its marks, so its centre is a mean and needn't be a level. Weight in a distant band can pull a mark far out, and the centre too.", "Densities of states are of both spins, and are converged to about 5%, except beside narrow peaks and in dips. Those at the Fermi level are averaged over about 0.1 eV, so beside a steep edge they take in its tail.", "The rest of the states lies in shells that aren't named, such as most elements' outer s, or in no orbital, as between the atoms. Most metals' empty p shells aren't projected on, so their neighbours' counts and shares take in part of that weight.", "The empty d shell of Sr is projected on for the shares, and not for the counts.", "The d shell of Sr is wide enough to take in part of the neighbours' states, so its weight at the Fermi level can be too high."], "caution": "The crystal's structure or ground state is in some doubt; see the notes after the results.", "values": {"filled_shells": {"Pd 4d": {"electrons_per_atom": 9.5, "centre_eV": -3.17, "lower_mark_eV": -3.7, "upper_mark_eV": -2.5}, "Ga 4s": {"electrons_per_atom": 1.6, "centre_eV": -5.94, "lower_mark_eV": -6.9, "upper_mark_eV": -2.3}, "Ga 4p": {"electrons_per_atom": 2.9, "centre_eV": -1.31, "lower_mark_eV": -3.3, "upper_mark_eV": -0.2}}, "states_at_the_fermi_level_per_eV_per_atom": 0.79, "mean_states_per_eV_per_atom_in_ranges_from_the_fermi_level": {"−1.5 to 0 eV": 0.6, "−0.3 to 0 eV": 0.75, "0 to 0.3 eV": 0.77, "0 to 1.5 eV": 0.72}, "shares_at_the_fermi_level_percent": {"Ga 4p": 53, "Sr 4d": 34, "Pd 4d": 5, "Ga 4s": 1, "the rest": 6}, "states_at_the_fermi_level_per_eV_per_atom_of_its_element": {"Sr 4d": 0.54, "Pd 4d": 0.24, "Ga 4s": 0.022, "Ga 4p": 1.25}}, "structure": {"cell": {"a": 12.715, "b": 4.446, "c": 13.109}, "sites": [["Sr", "4c", 0.0632, 0.25, 0.1202], ["Sr", "4c", 0.2051, 0.25, 0.7999], ["Sr", "4c", 0.3874, 0.25, 0.0529], ["Pd", "4c", 0.1229, 0.25, 0.3657], ["Ga", "4c", 0.2908, 0.25, 0.4852], ["Ga", "4c", 0.4601, 0.25, 0.8096]], "relaxed_in": "r²SCAN", "starting_structure": "a calculated one from the Alexandria database"}, "ground_state": {"method": "r²SCAN", "program": "our DFT code", "energy_above_hull_meV_per_atom": 56, "magnetic_order": "ferromagnetic", "kind_of_order_is_decided_in_this_method": false}, "notes_on_the_results": {"notes": ["Within 1.5 eV of the Fermi level the density of states, per eV and atom and averaged over about 0.1 eV, is highest (0.87) at +0.40 eV. Within 1.5 eV of the Fermi level it is lowest (0.35) at −1.35 eV.", "The remaining notes are on the crystal's structure and ground state.", "The magnetic order is undecided, since no order with opposed spins was tried. DFT often gives a metal weak moments that the real one lacks, so this one's may not be real."]}, "run_times": {"this_property": ["Our DFT code, r²SCAN single point with density of states, 4 runs (24 atoms, 450-point k-mesh for the density of states, spin-polarised): from 4.5 min to 12 min (both of those: 240 k-points) on 16 vCPUs, summing to 31 min.", "Of these, the runs added for the analysis of the shells (methods run: r²SCAN) used 3.2 vCPU-hours.", "Of these, the runs added for the analysis of the Fermi level (methods run: r²SCAN) used 5.1 vCPU-hours.", "A calculation may also rest on runs that weren't added for it."]}}